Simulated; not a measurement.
{"property": "adsorption energy", "adsorbate": "EtSH", "adsorbate_name": "ethanethiol", "adsorbate_formula": "C2H6S", "surface": "bare Rh(111)", "series": ["Adsorption of H2S and the thiols, RSH, on bare Rh(111), changing the group R", "Adsorption of ethyl compounds, EtX, on bare Rh(111), changing the head group X", "Adsorption of EtSH on the close-packed faces of bare metals, changing the metal"], "definition": "The energy of the slab with one adsorbate, less those of the relaxed clean slab and the free adsorbate, so that a negative one means binding. It has no zero-point, thermal or spin–orbit term.", "method": "Plane-wave PAW DFT, with a dipole correction and Gaussian smearing of 0.2 eV, extrapolated to none. r²SCAN+rVV10 relaxed the slabs at a cutoff of 570 eV with a shifted 2×2 mesh, and their energies are single points with a Γ-centred 3×3 mesh. rev-vdW-DF2 and vdW-DF2 each relaxed the lowest structure and its references again, with no search of its own (so a looser form may be lower in it) and with the slab scaled to its own lattice, at 510 eV (570 for vdW-DF2). The free adsorbate is in a box, at Γ with 0.01 eV of smearing, relaxed from a conformer that the learned potential OrbMol chose. The DFT code's cutoffs are the middle of a smooth edge, and its single points have its search for lower electronic states. The slab's runs have no spin, though r²SCAN+rVV10 would lower the clean one's free energy at this smearing by 0.10 eV by making it magnetic, which is probably an artefact.", "slab": "The slab was cut from the bulk crystal, with 4 atomic layers. The lowest 2 are held at the bulk's places. Its cell has 64 Rh, and one adsorbate on one side, which is 1.01 per nm².", "search": "The learned potential PET-MAD with D3 and another learned potential proposed poses from 240 starts and 48 further moves. DFT took a few steps in 13 trials, and went on to relax 5. The search was for the whole molecule, and didn't look for its reactions, whose products may lie much lower. Starts were put in contact, so a barrier may lie between the gas and a structure here.", "known_errors": "Against 16 measured energies of NH₃ and small organic molecules on Cu, Ag, Au and Pt, r²SCAN+rVV10 failed our check. It missed them by 0.22 eV on average (31% of their mean), always binding too strongly, and changes between like cases by 0.22 eV (42%). The other methods' errors in the energies were 11% in rev-vdW-DF2, 34% in vdW-DF2 and 55% in RPBE (4 cases). Against the RPA on its own structures, on Cu, Ru, Mo and TiN, r²SCAN+rVV10 bound molecules more strongly by 0.42 eV on average (44%, in 38 cases), and atoms and radicals by 0.45 eV (12%, in 17). rev-vdW-DF2 did so by 21% and 13%. In 70 random cases, two searches that were at least as thorough as this one differed by over 0.05 eV in five (by up to 1.2 eV, or about 50%), and in a sixth only one of them found a minimum with the molecule whole. So a lower structure is missed in a few per cent or more. In 25 cases, 1.3 to 2 times the area moved the energy by 0.02 eV on average (1%), and 0.19 at most. On ten metallic faces two more held layers moved CO's and O's energies by 0.06 eV on average (2%), and by 0.13 at most.", "adsorption_energy_eV": {"r²SCAN+rVV10": -1.81, "rev-vdW-DF2": -1.57, "vdW-DF2": -0.83}, "agreement": "The 3 functionals agree on the sign. They span 0.98 eV, or 54% of r²SCAN+rVV10's value.", "lower_product_from_another_start": {"about": "So in r²SCAN+rVV10 the whole adsorbate is at best metastable. The barrier to this wasn't calculated and may be high, and other products may lie lower.", "binding": "It is split into C2H5S (bonded to the surface's Rh) and H (bonded to the surface's Rh). Within the adsorbate 1 S–H bond opened.", "energy_from_the_same_zero_eV": {"r²SCAN+rVV10": -2.95, "rev-vdW-DF2": -2.62, "vdW-DF2": -1.61}}, "log10_of_the_desorption_rate_per_s": {"about": "Only an estimate, which takes the binding energy for the barrier. Its prefactor of 1e16 per second is assumed, and could be off by two or three powers of ten. Each 0.1 eV of error in the energy is about another, and r²SCAN+rVV10 mostly binds too strongly, so the true rate is probably higher, and may lie outside the range. A reaction may come first.", "150 °C": {"r²SCAN+rVV10": -6, "range_over_the_functionals": [-6, 6]}, "300 °C": {"r²SCAN+rVV10": 0, "range_over_the_functionals": [0, 9]}}, "in_r²SCAN+rVV10": {"geometry": {"about": "A bond here is a distance within 0.4 Å of the sum of two covalent radii, or 0.3 Å with H.", "binding": "Its S is bonded to 2 Rh of the surface.", "bonds_to_the_surface": {"adsorbate S (which had bonds to 1 C and 1 H) to surface Rh": {"ang": [2.23, 2.24], "bond_index_ICOBI": [0.44, 0.42]}}, "height_of_its_lowest_S_over_the_outermost_Rh_ang": 1.86, "its_most_changed_bonds_free_and_adsorbed_ang": {"S–H": [[1.343, 1.362]], "S–C": [[1.822, 1.837]]}, "angles_free_and_adsorbed_deg": {"at its bonded S": [[96.6], [96.5]]}, "largest_move_in_the_slab_but_for_H_ang": {"Rh": 0.12}, "shortest_distance_to_its_periodic_images_ang": 7.33}, "parts_of_the_energy_eV": {"straining_the_slab": 0.16, "straining_the_adsorbate": 0.03, "joining_the_two_in_those_shapes": -2.0}, "rVV10's_term_within_the_whole_eV": -0.42, "bader_charges_e": {"net_on_the_adsorbate's_atoms": 0.14, "at_its_closest_bonds_before_and_after": {"adsorbate S (which had bonds to 1 C and 1 H)": [0.0, 0.03], "surface Rh": [-0.06, 0.0]}}, "dipole_of_the_free_adsorbate_debye": 1.72, "work_function_clean_and_covered_eV": [5.23, 4.05], "d_band_centre_of_the_clean_site_from_the_fermi_level_eV": {"Rh": -1.91}, "other_relaxed_structures": [{"binding": "Its S is bonded to 2 Rh of the surface.", "closest_bonds": ["adsorbate S (which had bonds to 1 C and 1 H) to surface Rh, 2.24 Å", "adsorbate S (which had bonds to 1 C and 1 H) to surface Rh, 2.24 Å"], "energy_from_the_same_zero_eV": -1.76}], "structure": {"about": "In Å, from the slab's nearest atom, with z along the outward normal.", "cell_ang": [[10.714, 0.0, 0.0], [-5.357, 9.279, 0.0], [0.0, 0.0, 27.0]], "adsorbate": ["C 0.13 1.38 3.63", "C -1.26 1.30 3.05", "S -1.37 -0.02 1.76", "H 0.16 2.17 4.39", "H 0.42 0.44 4.11", "H 0.86 1.61 2.86", "H -2.04 1.06 3.78", "H -1.54 2.21 2.51", "H -1.32 -1.07 2.62"], "nearest_atoms_of_the_slab": ["Rh 0.00 0.00 0.00", "Rh -2.76 0.01 0.01", "Rh -1.38 2.37 -0.11", "Rh -1.38 -2.38 -0.12", "Rh 1.32 2.33 -0.11", "Rh -4.08 2.33 -0.10", "Rh -2.72 4.63 -0.11", "Rh 2.65 -0.01 -0.10", "Rh -0.04 4.64 -0.10", "Rh 1.31 -2.34 -0.10"]}}, "as_the_other_functionals_relaxed_it": {"rev-vdW-DF2": {"lattice_longer_by_percent": 0.6, "bond_from_its_S_to_Rh_ang": 2.26}, "vdW-DF2": {"lattice_longer_by_percent": 4.3, "bond_from_its_S_to_Rh_ang": 2.37}}, "orbital_levels_from_the_vacuum_eV": {"about": "An empty level within 1.2 eV of the vacuum is left out.", "r²SCAN+rVV10": {"free_adsorbate": {"highest_filled": -5.78}}}, "runs_below": "They are those on the slab with its adsorbate, and any that ran out of memory. The references' had like inputs, and are left out with their warnings. The first steps were stopped after six on purpose, which the DFT code can call a failure.", "run_times": ["relaxations with a learned potential, and not DFT (73 atoms): 18 s on one shared H100.", "search for poses with the learned potential PET-MAD-S 1.6.0 and D3 (73 atoms): 606 s on 16 vCPUs (Intel Xeon).", "r²SCAN+rVV10 first steps from several poses in the DFT code, 4 runs (73 atoms): 807 to 2,072 s each on 8 vCPUs (AMD EPYC, Intel Xeon).", "r²SCAN+rVV10 relaxation, 4 runs (73 atoms): 125 to 348 s each on 8 vCPUs (AMD EPYC, Intel Xeon).", "r²SCAN+rVV10 single point, 3 runs (73 atoms): 301 to 978 s each on 8 vCPUs (AMD EPYC).", "rev-vdW-DF2 relaxation, 2 runs (73 atoms): 209 to 644 s each on 8 vCPUs (AMD EPYC, Intel Xeon).", "rev-vdW-DF2 single point, 2 runs (73 atoms): 119 to 158 s each on 8 vCPUs (AMD EPYC).", "vdW-DF2 relaxation, 2 runs (73 atoms): 177 to 727 s each on 8 vCPUs (AMD EPYC, Intel Xeon).", "vdW-DF2 single point, 2 runs (73 atoms): 90 to 195 s each on 8 vCPUs (AMD EPYC, Intel Xeon)."]}